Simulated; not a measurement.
{"series": "The ions of MMe(CO)3, in the gas", "what_changes": "the central atom, M", "about": "These values are gathered from the members' own records, and the series may have further members that aren't given here. A pair of members is compared in the methods that have both. The methods disagree on it if two put it in opposite orders, each by more than any stated margin, and it's otherwise too close to tell if one is within that margin. Signs are counted likewise. A percentage is null where the mean size is within the margin. Agreement between methods doesn't show that they're right.", "quantities": [{"quantity": "the vertical ionisation energy, in eV", "methods_and_checks": ["Single points in PySCF, in a triple-zeta basis with diffuse functions (quadruple zeta for CCSD(T)), on ωB97X-D3(BJ) structures, with a shared spin–orbit shift and, unless the value is vertical, zero-point energy. A member may never have been made. The check that follows covers only the members that are marked as within it. On 24 measured vertical ionisation energies of transition metals' compounds (d⁰ and d¹⁰ halides and oxides, metallocenes and two carbonyls), ωB97M-V is off by a mean of 0.22 eV (2.3%), which passes the limit of 5% that was set beforehand, as do its trends."], "members": [{"member": "MoMe(CO)3", "ωB97M-V": 7.78, "PBE0-D3(BJ)": 7.93, "r²SCAN-D4": 7.93, "B2GP-PLYP-D3(BJ)": 7.88, "CCSD(T)": 7.81}, {"member": "MnMe(CO)3", "note": "The methods disagree on the spin of MnMe(CO)3: the triplet is lower in PBE0-D3(BJ), by up to 0.04 eV. The relaxed MnMe(CO)3 is taken as the singlet in every method.", "ωB97M-V": 8.29, "PBE0-D3(BJ)": 8.39, "r²SCAN-D4": 8.58, "B2GP-PLYP-D3(BJ)": 9.13, "CCSD(T)": 8.6}, {"member": "CoMe(CO)3", "note": "ωB97M-V is 0.49 eV from CCSD(T) for this value, so the main value is unsure. CCSD(T) is unsure, since its triples move it by 0.69 eV for this value. Its own record has more doubts.", "ωB97M-V": 7.48, "PBE0-D3(BJ)": 7.59, "r²SCAN-D4": 7.94, "B2GP-PLYP-D3(BJ)": 8.58, "CCSD(T)": 7.97}, {"member": "RhMe(CO)3", "ωB97M-V": 8.34, "PBE0-D3(BJ)": 8.4, "r²SCAN-D4": 8.5, "B2GP-PLYP-D3(BJ)": 8.65, "CCSD(T)": 8.49}, {"member": "IrMe(CO)3", "ωB97M-V": 8.43, "PBE0-D3(BJ)": 8.55, "r²SCAN-D4": 8.63, "B2GP-PLYP-D3(BJ)": 8.75, "CCSD(T)": 8.64}], "agreement": {"margin": 0.05, "all methods": {"on_each_member's_sign": {"agree": 5, "disagree": 0}, "on_each_pair's_order": {"agree": 7, "disagree": 2, "too_close_to_tell": 1}}, "PBE0-D3(BJ) against ωB97M-V": {"on_each_member's_sign": {"agree": 5, "disagree": 0}, "on_each_pair's_order": {"agree": 9, "disagree": 0, "too_close_to_tell": 1}, "mean_difference": 0.108, "mean_absolute_difference_as_percent_of_the_mean_size": 1.3, "mean_absolute_difference_in_changes_between_members_as_percent_of_their_mean_size": 8.1}, "r²SCAN-D4 against ωB97M-V": {"on_each_member's_sign": {"agree": 5, "disagree": 0}, "on_each_pair's_order": {"agree": 7, "disagree": 0, "too_close_to_tell": 3}, "mean_difference": 0.252, "mean_absolute_difference_as_percent_of_the_mean_size": 3.1, "mean_absolute_difference_in_changes_between_members_as_percent_of_their_mean_size": 30.5}, "B2GP-PLYP-D3(BJ) against ωB97M-V": {"on_each_member's_sign": {"agree": 5, "disagree": 0}, "on_each_pair's_order": {"agree": 7, "disagree": 2, "too_close_to_tell": 1}, "mean_difference": 0.534, "mean_absolute_difference_as_percent_of_the_mean_size": 6.6, "mean_absolute_difference_in_changes_between_members_as_percent_of_their_mean_size": 102.8}, "CCSD(T) against ωB97M-V": {"on_each_member's_sign": {"agree": 5, "disagree": 0}, "on_each_pair's_order": {"agree": 7, "disagree": 1, "too_close_to_tell": 2}, "mean_difference": 0.238, "mean_absolute_difference_as_percent_of_the_mean_size": 3.0, "mean_absolute_difference_in_changes_between_members_as_percent_of_their_mean_size": 43.9}}}, {"quantity": "the adiabatic ionisation energy, in eV", "methods_and_checks": ["Single points in PySCF, in a triple-zeta basis with diffuse functions (quadruple zeta for CCSD(T)), on ωB97X-D3(BJ) structures, with a shared spin–orbit shift and, unless the value is vertical, zero-point energy. A member may never have been made. Each ion has the lowest form that any start reached. Other isomers weren't searched for, and may lie lower. The check that follows covers only the members that are marked as within it. On 23 measured adiabatic ionisation energies of transition metals' compounds (small oxides, carbonyls, Cp compounds and three monofluorides), ωB97M-V is off by a mean of 0.22 eV (2.9%), which passes the limit of 5% that was set beforehand, as do its trends."], "members": [{"member": "MoMe(CO)3", "ωB97M-V": 7.13, "PBE0-D3(BJ)": 7.36, "r²SCAN-D4": 7.51, "B2GP-PLYP-D3(BJ)": 7.3, "CCSD(T)": 7.21}, {"member": "MnMe(CO)3", "note": "The methods disagree on the spin of MnMe(CO)3: the triplet is lower in PBE0-D3(BJ), by up to 0.04 eV. The relaxed MnMe(CO)3 is taken as the singlet in every method. The methods disagree on the spin of MnMe(CO)3⁺: the quartet is lower in r²SCAN-D4, by up to 0.16 eV. The relaxed MnMe(CO)3⁺ is taken as the sextet in every method. Its own record has more doubts.", "ωB97M-V": 6.37, "PBE0-D3(BJ)": 6.78, "r²SCAN-D4": 7.95, "B2GP-PLYP-D3(BJ)": 7.46, "CCSD(T)": 6.88}, {"member": "CoMe(CO)3", "note": "ωB97M-V is 0.68 eV from CCSD(T) for this value, so the main value is unsure. CCSD(T) is unsure, since its triples move it by 0.89 eV for this value. Its own record has more doubts.", "ωB97M-V": 7.05, "PBE0-D3(BJ)": 7.3, "r²SCAN-D4": 7.81, "B2GP-PLYP-D3(BJ)": 8.45, "CCSD(T)": 7.73}, {"member": "RhMe(CO)3", "ωB97M-V": 8.05, "PBE0-D3(BJ)": 8.25, "r²SCAN-D4": 8.42, "B2GP-PLYP-D3(BJ)": 8.49, "CCSD(T)": 8.29}, {"member": "IrMe(CO)3", "ωB97M-V": 8.24, "PBE0-D3(BJ)": 8.47, "r²SCAN-D4": 8.61, "B2GP-PLYP-D3(BJ)": 8.66, "CCSD(T)": 8.5}], "agreement": {"margin": 0.05, "all methods": {"on_each_member's_sign": {"agree": 5, "disagree": 0}, "on_each_pair's_order": {"agree": 6, "disagree": 3, "too_close_to_tell": 1}}, "PBE0-D3(BJ) against ωB97M-V": {"on_each_member's_sign": {"agree": 5, "disagree": 0}, "on_each_pair's_order": {"agree": 10, "disagree": 0}, "mean_difference": 0.264, "mean_absolute_difference_as_percent_of_the_mean_size": 3.6, "mean_absolute_difference_in_changes_between_members_as_percent_of_their_mean_size": 9.3}, "r²SCAN-D4 against ωB97M-V": {"on_each_member's_sign": {"agree": 5, "disagree": 0}, "on_each_pair's_order": {"agree": 7, "disagree": 3}, "mean_difference": 0.692, "mean_absolute_difference_as_percent_of_the_mean_size": 9.4, "mean_absolute_difference_in_changes_between_members_as_percent_of_their_mean_size": 59.3}, "B2GP-PLYP-D3(BJ) against ωB97M-V": {"on_each_member's_sign": {"agree": 5, "disagree": 0}, "on_each_pair's_order": {"agree": 7, "disagree": 2, "too_close_to_tell": 1}, "mean_difference": 0.704, "mean_absolute_difference_as_percent_of_the_mean_size": 9.6, "mean_absolute_difference_in_changes_between_members_as_percent_of_their_mean_size": 66.0}, "CCSD(T) against ωB97M-V": {"on_each_member's_sign": {"agree": 5, "disagree": 0}, "on_each_pair's_order": {"agree": 9, "disagree": 1}, "mean_difference": 0.354, "mean_absolute_difference_as_percent_of_the_mean_size": 4.8, "mean_absolute_difference_in_changes_between_members_as_percent_of_their_mean_size": 31.0}}}, {"quantity": "the adiabatic electron affinity, in eV", "methods_and_checks": ["Single points in PySCF, in a triple-zeta basis with diffuse functions (quadruple zeta for CCSD(T)), on ωB97X-D3(BJ) structures, with a shared spin–orbit shift and, unless the value is vertical, zero-point energy. A member may never have been made. Each ion has the lowest form that any start reached. Other isomers weren't searched for, and may lie lower. The check that follows covers only the members that are marked as within it. On 36 measured adiabatic electron affinities of transition metals' compounds (mostly oxides and carbonyls, with only two halides), ωB97M-V is off by a mean of 0.20 eV (9.8%), which passes the limit of 12% that was set beforehand, as do its trends."], "members": [{"member": "MoMe(CO)3", "note": "ωB97M-V is 0.37 eV from CCSD(T) for this value, so the main value is unsure.", "ωB97M-V": 2.65, "PBE0-D3(BJ)": 2.78, "r²SCAN-D4": 2.75, "B2GP-PLYP-D3(BJ)": 3.06, "CCSD(T)": 3.02}, {"member": "MnMe(CO)3", "note": "The methods disagree on the spin of MnMe(CO)3: the triplet is lower in PBE0-D3(BJ), by up to 0.04 eV. The relaxed MnMe(CO)3 is taken as the singlet in every method. The double hybrid lies 0.79 eV outside the other functionals' range for this value. Either side may be wrong, as where one determinant describes a species badly. Its own record has more doubts.", "ωB97M-V": 1.52, "PBE0-D3(BJ)": 1.81, "r²SCAN-D4": 1.96, "B2GP-PLYP-D3(BJ)": 0.72, "CCSD(T)": 1.72}, {"member": "CoMe(CO)3", "note": "The double hybrid lies 1.10 eV outside the other functionals' range for this value. Either side may be wrong, as where one determinant describes a species badly. The triplet of CoMe(CO)3 lies too close to its singlet to be sure of its spin. Its own record has more doubts.", "ωB97M-V": 1.47, "PBE0-D3(BJ)": 1.64, "r²SCAN-D4": 1.81, "B2GP-PLYP-D3(BJ)": 0.38, "CCSD(T)": 1.41}, {"member": "RhMe(CO)3", "ωB97M-V": 0.84, "PBE0-D3(BJ)": 1.1, "r²SCAN-D4": 1.27, "B2GP-PLYP-D3(BJ)": 1.0, "CCSD(T)": 0.93}, {"member": "IrMe(CO)3", "ωB97M-V": 1.18, "PBE0-D3(BJ)": 1.37, "r²SCAN-D4": 1.49, "B2GP-PLYP-D3(BJ)": 1.23, "CCSD(T)": 1.19}], "agreement": {"margin": 0.05, "all methods": {"on_each_member's_sign": {"agree": 5, "disagree": 0}, "on_each_pair's_order": {"agree": 5, "disagree": 4, "too_close_to_tell": 1}}, "PBE0-D3(BJ) against ωB97M-V": {"on_each_member's_sign": {"agree": 5, "disagree": 0}, "on_each_pair's_order": {"agree": 9, "disagree": 0, "too_close_to_tell": 1}, "mean_difference": 0.208, "mean_absolute_difference_as_percent_of_the_mean_size": 13.6, "mean_absolute_difference_in_changes_between_members_as_percent_of_their_mean_size": 10.4}, "r²SCAN-D4 against ωB97M-V": {"on_each_member's_sign": {"agree": 5, "disagree": 0}, "on_each_pair's_order": {"agree": 9, "disagree": 0, "too_close_to_tell": 1}, "mean_difference": 0.324, "mean_absolute_difference_as_percent_of_the_mean_size": 21.1, "mean_absolute_difference_in_changes_between_members_as_percent_of_their_mean_size": 20.2}, "B2GP-PLYP-D3(BJ) against ωB97M-V": {"on_each_member's_sign": {"agree": 5, "disagree": 0}, "on_each_pair's_order": {"agree": 5, "disagree": 4, "too_close_to_tell": 1}, "mean_difference": -0.254, "mean_absolute_difference_as_percent_of_the_mean_size": 32.8, "mean_absolute_difference_in_changes_between_members_as_percent_of_their_mean_size": 100.0}, "CCSD(T) against ωB97M-V": {"on_each_member's_sign": {"agree": 5, "disagree": 0}, "on_each_pair's_order": {"agree": 9, "disagree": 0, "too_close_to_tell": 1}, "mean_difference": 0.122, "mean_absolute_difference_as_percent_of_the_mean_size": 9.5, "mean_absolute_difference_in_changes_between_members_as_percent_of_their_mean_size": 26.5}}}, {"quantity": "the peak of the total cross section for ionisation by electrons, in Å²", "methods_and_checks": ["The binary-encounter-Bethe (BEB) model, on PySCF's Hartree–Fock orbitals with its threshold moved to DFT's ionisation energy, or on G₀W₀'s levels from ωB97X-D3(BJ). Both have core potentials beyond Ne. On 1 measured peak cross section of a transition metal's compound, BEB on Hartree–Fock's levels is off by 0.30 Å² (2.0%), but that is too few to judge."], "members": [{"member": "MoMe(CO)3", "BEB on Hartree–Fock's levels": 15.6, "BEB on G₀W₀'s levels": 18.5}, {"member": "MnMe(CO)3", "note": "The methods disagree on the spin of MnMe(CO)3: the triplet is lower in PBE0-D3(BJ), by up to 0.04 eV. The relaxed MnMe(CO)3 is taken as the singlet in every method.", "BEB on Hartree–Fock's levels": 13.9, "BEB on G₀W₀'s levels": 16.5}, {"member": "CoMe(CO)3", "note": "The triplet of CoMe(CO)3 lies too close to its singlet to be sure of its spin.", "BEB on Hartree–Fock's levels": 13.7, "BEB on G₀W₀'s levels": 16.5}, {"member": "RhMe(CO)3", "BEB on Hartree–Fock's levels": 15.8, "BEB on G₀W₀'s levels": 18.7}, {"member": "IrMe(CO)3", "BEB on Hartree–Fock's levels": 16.3, "BEB on G₀W₀'s levels": 19.1}], "agreement": {"BEB on G₀W₀'s levels against BEB on Hartree–Fock's levels": {"on_each_member's_sign": {"agree": 5, "disagree": 0}, "on_each_pair's_order": {"agree": 9, "disagree": 0, "too_close_to_tell": 1}, "mean_difference": 2.8, "mean_absolute_difference_as_percent_of_the_mean_size": 18.6, "mean_absolute_difference_in_changes_between_members_as_percent_of_their_mean_size": 9.9}}}, {"quantity": "the mean static electronic polarisability, in Å³", "methods_and_checks": ["ωB97M-V without its VV10 term, in PySCF, with all electrons in x2c-TZVPPall and diffuse functions. The polarisability is the electronic part alone, from the dipole in small static fields. The check that follows covers only the members that are marked as within it. On 16 measured polarisabilities (of hydrides, halides, three metallocenes and OsO4), ωB97M-V is off by a mean of 0.31 Å³ (3.6%), which passes the limit of 6% that was set beforehand, as do its trends."], "members": [{"member": "MoMe(CO)3", "ωB97M-V": 16.8}, {"member": "MnMe(CO)3", "note": "The methods disagree on the spin of MnMe(CO)3: the triplet is lower in PBE0-D3(BJ), by up to 0.04 eV. The relaxed MnMe(CO)3 is taken as the singlet in every method.", "ωB97M-V": 13.4}, {"member": "CoMe(CO)3", "note": "The triplet of CoMe(CO)3 lies too close to its singlet to be sure of its spin.", "ωB97M-V": 13.3}, {"member": "RhMe(CO)3", "ωB97M-V": 14.1}, {"member": "IrMe(CO)3", "ωB97M-V": 14.6}]}]}